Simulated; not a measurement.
{"formula": "YNiGa3Al", "space_group": "Cmcm", "property": "orbital make-up of the electronic states", "method": {"name": "r²SCAN, with Löwdin's projections of the states", "program": "our DFT code", "known_error": "In our tests on 61 crystals, our DFT code and VASP agreed within 0.05 eV on a centre and 1 point on a share nine times in ten, but another choice of orbitals often changes a share by 10 to 60% of itself, and typically moves a centre by 0.1 eV, or by 0.3 for an early metal's d and 0.7 for a metal's p."}, "notes": ["Our DFT code projects the states on free atoms' orbitals, made orthogonal by Löwdin's method, and our own script averages over energy, so counts and shares are approximate.", "A shell's centre is the mean energy of the middle 80% of its filled states, over all its element's atoms, and its marks are the means around their 10% and 90% points. Its count includes its share of the bonds, so a formally empty shell has one too.", "Energies are from the Fermi level, and states are counted down to −12 eV, or −17 for Y 4d, Ga 4s, Ga 4p and Al 3p. A shell may have gaps between its marks, so its centre is a mean and needn't be a level. Weight in a distant band can pull a mark far out, and the centre too.", "Densities of states are of both spins, and are converged to about 5%, except beside narrow peaks and in dips. Those at the Fermi level are averaged over about 0.1 eV, so beside a steep edge they take in its tail.", "The rest of the states lies in shells that aren't named, such as most elements' outer s, or in no orbital, as between the atoms. Most metals' empty p shells aren't projected on, so their neighbours' counts and shares take in part of that weight.", "The d shell of Y is wide enough to take in part of the neighbours' states, so its weight in the filled states and at the Fermi level can be too high."], "structure": {"cell": {"a": 4.036, "b": 15.255, "c": 6.531}, "sites": [["Y", "4c", 0, 0.3811, 0.25], ["Ni", "4c", 0, 0.726, 0.25], ["Ga", "4a", 0, 0, 0], ["Ga", "8f", 0, 0.1859, 0.053], ["Al", "4c", 0, 0.5751, 0.25]], "relaxed_in": "r²SCAN", "starting_structure": "a calculated one from the Open Quantum Materials Database"}, "values": {"filled_shells": {"Y 4d": {"electrons_per_atom": 2.3, "centre_eV": -2.86, "lower_mark_eV": -7.2, "upper_mark_eV": -0.6}, "Ni 3d": {"electrons_per_atom": 8.9, "centre_eV": -2.53, "lower_mark_eV": -3.8, "upper_mark_eV": -1.4}, "Ga 4s": {"electrons_per_atom": 1.1, "centre_eV": -6.89, "lower_mark_eV": -10.1, "upper_mark_eV": -2.8}, "Ga 4p": {"electrons_per_atom": 2.2, "centre_eV": -3.73, "lower_mark_eV": -8.2, "upper_mark_eV": -1.0}, "Al 3p": {"electrons_per_atom": 2.0, "centre_eV": -4.09, "lower_mark_eV": -8.9, "upper_mark_eV": -0.9}}, "states_at_the_fermi_level_per_eV_per_atom": 0.31, "mean_states_per_eV_per_atom_in_ranges_from_the_fermi_level": {"−1.5 to 0 eV": 0.37, "−0.3 to 0 eV": 0.3, "0 to 0.3 eV": 0.29, "0 to 1.5 eV": 0.35}, "shares_at_the_fermi_level_percent": {"Ga 4p": 30, "Y 4d": 26, "Ni 3d": 16, "Al 3p": 12, "Ga 4s": 7, "the rest": 9}, "states_at_the_fermi_level_per_eV_per_atom_of_its_element": {"Y 4d": 0.49, "Ni 3d": 0.3, "Ga 4s": 0.043, "Ga 4p": 0.19, "Al 3p": 0.23}}, "ground_state": {"method": "r²SCAN", "program": "our DFT code", "energy_above_hull_meV_per_atom": 70, "magnetic_order": "none"}, "notes_on_the_results": {"notes": ["Within 1.5 eV of the Fermi level the density of states, per eV and atom and averaged over about 0.1 eV, is highest (0.71) at the lower end of that range. Within 1.5 eV of the Fermi level it is lowest (0.28) at −0.35 eV."]}, "run_times": {"this_property": ["Our DFT code, r²SCAN single point with density of states (12 atoms, 486 k-points, 2,890-point k-mesh for the density of states): 49 s on 16 vCPUs (AMD EPYC)."]}}